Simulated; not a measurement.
{"formula": "VFe2Pt2", "space_group": "C2/m", "property": "magnetic ground state among collinear orders", "method": {"name": "r²SCAN", "program": "dft", "known_error": "On metals of V to Ni other than oxides and halides in our tests, it told rightly whether a magnet has a net moment or is an antiferromagnet in 82 of 96, made strong magnets' net moments 14% too large on average, and gave moments to 13 of 22 that have no magnetic order. Its competing phases and elements may have used any of our builds. Put on one zero, their energies agreed within 0.13 meV per atom in nine of ten, but about one magnetic run in fifty ended in another state."}, "notes": ["The moments are spins alone, and a site's is that within a sphere whose radius is about 0.4 of its atom's shortest bond.", "The values with spin–orbit coupling rest on a further run, with no atom moved and the spins started along c. All the others leave it out.", "Moments that are too large can reverse the polarisation's sign, as they do in iron.", "r²SCAN puts the magnetic metals Cr, Fe and Co too low in energy beside many of their compounds, so one that has been made can seem unstable, most of all where that element is among its competing phases.", "In our tests r²SCAN made most magnetic metals' net moments too large, a few by over half. A weak moment can be several times too large, and even a large one may not be real."], "caution": "Some of these results are doubtful; see the notes after them.", "values": {"magnetic_order": "ferrimagnetic", "kind_of_order_is_decided_in_this_method": true, "net_moment_μB_per_formula_unit": 4.48, "magnetisation_T": 0.75, "site_moments_μB": {"V": -1.79, "Fe": 3.15, "Pt": 0.23}, "spin_polarisation_at_fermi_level_percent": -15, "with_spin_orbit": {"sizes_of_spin_moments_μB": {"V": 1.75, "Fe": 3.14, "Pt": 0.22}, "net_spin_moment_μB_per_formula_unit": 4.53}, "without_it_on_the_same_k_points": {"sizes_of_spin_moments_μB": {"V": 1.78, "Fe": 3.15, "Pt": 0.23}, "net_spin_moment_μB_per_formula_unit": 4.49}, "list_of_orders": [{"order": "the ground state's order (spins opposed in all of the Fe–V pairs at 2.67 Å, none of the Fe–Fe pairs at 2.67 Å and all of the Fe–V pairs at 2.72 Å)", "energy_meV_per_magnetic_atom": 0}, {"order": "spins opposed in all of the Fe–V pairs at 2.67 Å, all of the Fe–Fe pairs at 2.67 Å and all of the Fe–V pairs at 2.72 Å", "energy_meV_per_magnetic_atom": 47}, {"order": "spins opposed in half of the Fe–V pairs at 2.67 Å, all of the Fe–Fe pairs at 2.67 Å and all of the Fe–V pairs at 2.72 Å (1.1 μB on V)", "energy_meV_per_magnetic_atom": 121}]}, "structure": {"cell": {"a": 8.43, "b": 3.812, "c": 5.97, "beta": 133.67}, "sites": [["V", "2a", 0, 0, 0], ["Fe", "4i", 0.406, 0, 0.2069], ["Pt", "4i", 0.2071, 0, 0.6179]], "relaxed_in": "r²SCAN", "starting_structure": "a calculated one from the Alexandria database"}, "ground_state": {"method": "r²SCAN", "program": "dft", "energy_above_hull_meV_per_atom": 71}, "notes_on_the_results": {"notes": ["By their coarse meshes of k-points, the list's energies can be several meV off.", "The polarisation is averaged over about 0.1 eV, and is negative since it favours the minority spin.", "Spins are opposed in all of the Fe–V pairs at 2.67 Å and in all at 2.72 Å.", "This is the lowest state found from 15 collinear starts. The list's distances and energies, per V or Fe atom, are from rougher runs with fewer k-points, on the structure relaxed from parallel spins. Some spins of a parallel start turned over by themselves, so there is no relaxed parallel state to compare with. The list leaves out further states, from +130 up."]}}